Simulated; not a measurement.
{"formula": "Ba2ZnBi6", "space_group": "C2/m", "property": "orbital make-up of the electronic states", "method": {"name": "r²SCAN+rVV10, with Löwdin's projections of the states", "program": "our DFT code", "known_error": "In our tests on 61 crystals, our DFT code and VASP agreed within 0.05 eV on a centre and 1 point on a share nine times in ten, but another choice of orbitals often changes a share by 10 to 60% of itself, and typically moves a centre by 0.1 eV, or by 0.3 for an early metal's d and 0.7 for a metal's p."}, "notes": ["Our DFT code projects the states on free atoms' orbitals, made orthogonal by Löwdin's method, and our own script averages over energy, so counts and shares are approximate.", "A shell's centre is the mean energy of the middle 80% of its filled states, over all its element's atoms, and its marks are the means around their 10% and 90% points. Its count includes its share of the bonds, so a formally empty shell has one too.", "In our tests against measurement (in arXiv:1505.05245 and arXiv:2007.11150), r²SCAN put the d states of Zn and Cd 1.6 to 3.2 eV too high.", "Energies are from the Fermi level, and states are counted down to −17 eV. A shell may have gaps between its marks, so its centre is a mean and needn't be a level. Weight in a distant band can pull a mark far out, and the centre too.", "Densities of states are of both spins, and are converged to about 5%, except beside narrow peaks and in dips. Those at the Fermi level are averaged over about 0.1 eV, so beside a steep edge they take in its tail.", "The rest of the states lies in shells that aren't named, such as most elements' outer s, or in no orbital, as between the atoms. Most metals' empty p shells aren't projected on, so their neighbours' counts and shares take in part of that weight.", "The empty d shell of Ba is projected on for the shares, and not for the counts.", "The d shell of Ba is wide enough to take in part of the neighbours' states, so its weight at the Fermi level can be too high.", "These states are calculated without spin–orbit coupling, which would split Ba 5p and Bi 6p."], "values": {"filled_shells": {"Ba 5p": {"electrons_per_atom": 6.0, "centre_eV": -13.94, "lower_mark_eV": -14.1, "upper_mark_eV": -13.3}, "Zn 3d": {"electrons_per_atom": 10.0, "centre_eV": -7.55, "lower_mark_eV": -7.6, "upper_mark_eV": -7.5}, "Bi 6s": {"electrons_per_atom": 1.9, "centre_eV": -10.82, "lower_mark_eV": -12.3, "upper_mark_eV": -7.1}, "Bi 6p": {"electrons_per_atom": 3.6, "centre_eV": -2.41, "lower_mark_eV": -5.9, "upper_mark_eV": -0.6}}, "states_at_the_fermi_level_per_eV_per_atom": 0.47, "mean_states_per_eV_per_atom_in_ranges_from_the_fermi_level": {"−1.5 to 0 eV": 0.55, "−0.3 to 0 eV": 0.49, "0 to 0.3 eV": 0.45, "0 to 1.5 eV": 0.5}, "shares_at_the_fermi_level_percent": {"Bi 6p": 74, "Ba 5d": 15, "Bi 6s": 4, "the rest": 7}, "states_at_the_fermi_level_per_eV_per_atom_of_its_element": {"Ba 5d": 0.31, "Zn 3d": 0.011, "Bi 6s": 0.031, "Bi 6p": 0.53}}, "structure": {"cell": {"a": 12.838, "b": 7.147, "c": 8.858, "beta": 133.97}, "sites": [["Ba", "4i", 0.4461, 0, 0.1883], ["Zn", "2a", 0, 0, 0], ["Bi", "4i", 0.0509, 0, 0.7366], ["Bi", "8j", 0.248, 0.2574, 0.6844]], "relaxed_in": "r²SCAN+rVV10", "starting_structure": "a calculated one from the Alexandria database"}, "ground_state": {"method": "r²SCAN+rVV10", "program": "our DFT code", "energy_above_hull_meV_per_atom": 85, "magnetic_order": "none"}, "notes_on_the_results": {"notes": ["Within 1.5 eV of the Fermi level the density of states, per eV and atom and averaged over about 0.1 eV, is highest (0.66) at the lower end of that range. Within 1.5 eV of the Fermi level it is lowest (0.44) at +0.20 eV."]}, "run_times": {"this_property": ["Our DFT code, r²SCAN+rVV10 single point with density of states, 2 runs (9 atoms, 7×7×7 k-mesh, 12×12×12 k-mesh for the density of states): 62 to 73 s each on 16 vCPUs (AMD EPYC).", "Of these, the runs added for the analysis of the shells (methods run: r²SCAN+rVV10) used 17 vCPU-minutes.", "Of these, the runs added for the analysis of the Fermi level (methods run: r²SCAN+rVV10) used 19 vCPU-minutes.", "A calculation may also rest on runs that weren't added for it."]}}